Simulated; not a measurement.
{"formula": "Hf4Cu2S", "space_group": "C2/m", "property": "relaxed structure and formation energy", "method": {"name": "r²SCAN", "program": "dft", "known_error": "On alloys and other crystals with few anions or none in our tests, it missed measured formation enthalpies by 0.05 eV per atom and volumes by 1.5% on average. Its competing phases and elements may have used any of our builds. Put on one zero, their energies agreed within 0.13 meV per atom in nine of ten, but about one magnetic run in fifty ended in another state."}, "notes": ["A learned potential took the relaxation's first steps, and DFT finished it. No distortion of lower symmetry was looked for, except any that an order of spins or orbitals brings, so the crystal may be unstable against one.", "The values with spin–orbit coupling rest on a further run, with no atom moved. All the others leave it out.", "The hull is built from a list of measured and predicted phases of these elements, in the same method. Most of those were relaxed by a learned potential and then loosely by DFT, which in a few left the potential's cell as it was.", "In our tests the cohesive energies of 22 transition metals missed by 0.4 eV per atom on average, and a compound carries its elements' errors in proportion.", "The states at the Fermi level are averaged over about 0.1 eV.", "A label such as Hf1 counts that element's sites, in the structure's order.", "The formation energy is relative to hcp Hf, fcc Cu and orthorhombic S₈.", "Our list of phases has no other structure of this formula, so none was compared."], "structure": {"cell": {"a": 11.043, "b": 3.569, "c": 7.776, "beta": 124.45}, "sites": [["Hf", "4i", 0.0916, 0, 0.3817], ["Hf", "4i", 0.3181, 0, 0.9069], ["Cu", "4i", 0.3815, 0, 0.332], ["S", "2a", 0, 0, 0]], "relaxed_in": "r²SCAN", "before_relaxation": {"source": "a calculated one from the Alexandria database", "space_group": "C2/m", "cell": {"a": 11.094, "b": 3.583, "c": 7.795, "beta": 124.25}, "sites": [["Hf", "4i", 0.0929, 0, 0.3817], ["Hf", "4i", 0.3192, 0, 0.9083], ["Cu", "4i", 0.3812, 0, 0.3312], ["S", "2a", 0, 0, 0]]}}, "values": {"formation_energy_eV_per_atom": -0.534, "energy_above_hull_meV_per_atom": 69, "cohesive_energy_eV_per_atom": 5.7, "band_gap_eV": 0.0, "states_at_fermi_level_per_eV_per_atom": 0.64, "unenhanced_sommerfeld_coefficient_mJ_per_K2_per_mol_of_atoms": 1.52, "density_g_per_cm3": 11.47, "volume_Å3_per_atom": 18.05, "magnetic_order": "none", "formation_energy_with_spin_orbit_eV_per_atom": -0.535, "band_gap_with_spin_orbit_eV": 0.0, "states_at_fermi_level_with_spin_orbit_per_eV_per_atom": 0.64, "dimensions_of_bonding": 3, "is_polar": false, "nearest_neighbours_Å": {"Cu–Cu": 2.44, "Hf–S": 2.47}, "neighbours": {"Hf1": "1 S at 2.54 Å, 4 Cu (2 at 2.74 and 2 at 2.78 Å) and 11 Hf at 3.37 to 3.74 Å [1 more Cu at 3.43 Å]", "Hf2": "2 S at 2.47 Å, 3 Cu (2 at 2.62 and 1 at 2.97 Å) and 11 Hf at 3.16 to 3.74 Å", "Cu": "1 Cu at 2.44 Å and 7 Hf at 2.62 to 2.97 Å", "S": "6 Hf (4 at 2.47 and 2 at 2.54 Å) [SHf₆ octahedron, angles 86 to 94°]"}, "lowest_mixture_of_other_formulas": [{"formula": "Hf2S", "space_group": "P6_3/mmc", "share_of_atoms": 0.429, "formation_energy_eV_per_atom": -1.17, "structure_is_from": "the Materials Project"}, {"formula": "Hf7Cu10", "space_group": "Cmce", "share_of_atoms": 0.374, "formation_energy_eV_per_atom": -0.19, "structure_is_from": "the Materials Project"}, {"formula": "Hf2Cu", "space_group": "I4/mmm", "share_of_atoms": 0.198, "formation_energy_eV_per_atom": -0.153, "structure_is_from": "the Materials Project"}], "energy_above_that_mixture_meV_per_atom": 69}, "notes_on_the_results": {"notes": ["No lower state came from starting with parallel or opposed spins. The first, coarse run had moments, which died in the relaxation."]}, "run_times": {"relaxation_and_ground_state": ["The learned potential PET-MAD, first guess at the structure, which DFT may not use (7 atoms): 14 s on 4 vCPUs (AMD EPYC).", "r²SCAN single point, 10 runs (7 atoms): from 7 s (288 k-points, light settings) to 28 s (288 k-points, spin-polarised, light settings) on 4 vCPUs (AMD EPYC), summing to 2.6 min.", "r²SCAN single point, 3 runs: from 13 s (7 atoms, 756 k-points) to 27 s (14 atoms, 150 k-points, spin-polarised, light settings) on 16 vCPUs (AMD EPYC), summing to 62 s.", "r²SCAN relaxation, 2 runs (7 atoms, 300 k-points, spin-polarised, 7 steps): 24 to 25 s each on 16 vCPUs (AMD EPYC).", "r²SCAN single point with band energies (7 atoms, 375 k-points, bands at 482 k-points): 13 s on 16 vCPUs (AMD EPYC).", "r²SCAN single point with density of states (7 atoms, 192 k-points, 1,536-point k-mesh for the density of states): 12 s on 16 vCPUs (AMD EPYC).", "r²SCAN+SOC single point with density of states (7 atoms, 192 k-points, 1,536-point k-mesh for the density of states): 42 s on 16 vCPUs (AMD EPYC).", "Together these used 59 vCPU-minutes."]}}